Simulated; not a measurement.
{"material": "amorphous SiO₂/largely crystalline HfO₂ with an oxide layer of 75% Y and 25% Sc", "family": "dipole layers between amorphous silica and largely crystalline hafnia", "design": {"dopant": "Y", "codopant": "Sc", "share": 25}, "added_cations_1e14_per_cm2": {"Sc": 1.81, "Y": 5.44}, "method": "Learned potentials made this structure. NEP89 quenched the two films, and PET-MAD relaxed them, and then, with every mass set to 25 u, melted the middle of the stack at 5000 K, held it at 3200 K for 4.5 ps, cooled it to 1400 K in 9 ps and then to 100 K, and relaxed it. r²SCAN at 500 eV (PAW, Γ point, dipole correction) then relaxed it for up to 12 steps, towards 0.12 eV/Å. Atoms tagged 0 stayed where the potentials put them, and those tagged 2 moved as one body. The undoped stacks' and crystalline oxides' values were calculated beforehand in the DFT code, with the same PAW files. A threshold shift is the vacuum step of a blank, which is the same stack with a layer of HfO₂, less this stack's.", "check_against_measurements": "This method missed its check: for six elements, differences between mean shifts were 0.32 V off, where 0.25 was allowed and predicting no change gives 0.44. That supports a large change's direction, and not its size. The other quantities are unchecked. Measured with Sc alone, in other stacks: −0.05 V for a whole film of its oxide, with fixed charge taken out (Adachi et al., ECS Transactions 11(4), 157, 2007). Measured with Y alone, in other stacks: −0.14 V for 0.1 nm of its oxide, and −0.22 V for 0.7 nm (Zheng et al., IEEE Transactions on Electron Devices, 2022).", "limits": "There is no silicon channel, gate metal or fixed charge, and the layer was put at the interface by hand. The potentials have no explicit long-range electrostatics. PET-MAD's energies favour large dipoles more than r²SCAN's do, so it probably exaggerates differences between layers. The slab's free faces can set its gap. The melt's height is fixed by an assumed volume for each oxide, which the added thickness mostly repeats.", "note": "This is one small glass. Its step scatters from glass to glass by 0.6 to 1.2 V, depending on the layer, so only the mean of many is a prediction. A state's shares are as the DFT code divides it among the atoms, and another division would give other shares.", "zero_of_the_shifts": "The blank only adds HfO₂ to HfO₂, which should shift nothing, yet its vacuum step lies 0.26 ± 0.05 V from that of the stack with no layer, for an unknown cause. So the zero of these shifts is unsure by about that much, and those from the blank were mostly more negative than the measured ones.", "threshold_shift_of_all_cells_V": {"mean": -0.371, "standard_error": 0.071, "cells": 128, "mean_from_the_stack_with_no_layer": -0.106}, "r2SCAN": {"vacuum_step_hafnia_less_silica_eV": 0.149, "slab_gap_eV": 3.753, "highest_filled_state_shares": {"O": 0.95, "Si": 0.0, "Hf": 0.05, "Y": 0.0, "Sc": 0.0}, "lowest_empty_state_shares": {"O": 0.62, "Si": 0.36, "Hf": 0.0, "Y": 0.01, "Sc": 0.0}, "threshold_shift_V": -1.851, "largest_force_left_eV_per_angstrom": 0.101, "dopants": {"Sc": {"effective_coordination_number": 4.22, "oxygen_bond_angstrom": 2.021, "share_of_its_oxygens_on_Si": 0.5, "share_of_its_oxygens_on_Hf": 0.3}, "Y": {"effective_coordination_number": 5.41, "oxygen_bond_angstrom": 2.277, "share_of_its_oxygens_on_Si": 0.57, "share_of_its_oxygens_on_Hf": 0.35}}, "Si_O_Si_bridges": 39, "oxygens_on_one_Si": 17, "O_O_bonds": 0}, "structure_from_the_learned_potentials": {"cell_angstrom": [10.5, 10.5, 29.0], "elements": "O O O O O Si Si Si Si O Si Si O O O O O O O O Si Si O O Si Si O O O O Si O O Si Si O O Si O O Si Si Si Si O Si O O O O O O Si Si O O O Si O O O O O Si O O O O O Si O O Hf O Hf Hf Hf Hf O O O O O O O O O O O Hf O O O O O O O O O O O O O O Hf Hf Hf O O O O O Hf Hf Hf O O O O O Hf Hf Hf Hf Hf Hf O Hf O Hf Hf O O O O O Hf Hf O O Hf O O O Y Y Sc O O O O Y O O Y O O O O O Sc Y Y O", "tags": "01101001111001001110010101100011110000111111101110000111000000000011100122111121112121122122212112121221121221212121121212212222112211112122211211111111111111111111", "positions_angstrom": [[1.5, 6.109, 8.746], [2.487, 1.798, 10.134], [0.073, 9.797, 11.673], [9.453, 1.032, 5.42], [8.422, 8.45, 11.838], [4.208, 8.184, 6.425], [9.647, 2.476, 6.214], [6.681, 8.628, 15.298], [10.071, 8.24, 11.769], [3.982, 9.123, 10.967], [8.369, 4.192, 9.453], [3.072, 6.487, 8.613], [7.533, 4.379, 8.116], [8.326, 8.775, 15.241], [8.498, 3.562, 5.801], [2.8, 2.696, 7.739], [1.567, 3.475, 12.31], [0.443, 10.298, 15.916], [5.937, 7.342, 11.373], [9.347, 2.106, 7.778], [7.524, 4.675, 6.53], [0.096, 2.89, 12.771], [7.769, 8.031, 7.858], [3.147, 5.478, 15.056], [6.704, 9.218, 7.888], [10.495, 6.559, 9.051], [8.46, 0.622, 12.602], [3.265, 4.152, 5.654], [8.193, 6.123, 6.145], [9.105, 8.671, 5.618], [2.721, 2.416, 11.688], [5.116, 1.047, 13.867], [9.02, 0.465, 9.909], [8.135, 4.848, 13.536], [9.963, 10.041, 5.931], [0.976, 9.902, 5.412], [5.645, 8.907, 6.703], [2.952, 1.328, 8.603], [5.529, 0.532, 11.307], [2.638, 1.137, 12.705], [7.143, 7.656, 12.428], [4.306, 7.495, 11.295], [9.576, 0.552, 11.429], [3.338, 4.154, 16.027], [9.615, 5.19, 9.415], [2.338, 2.895, 6.182], [10.333, 1.97, 11.454], [3.703, 6.631, 10.084], [7.81, 3.337, 10.59], [3.351, 7.867, 7.778], [0.69, 3.065, 6.05], [9.98, 10.101, 7.553], [4.397, 5.188, 6.293], [4.981, 10.225, 10.058], [5.92, 9.165, 9.296], [0.449, 6.958, 15.975], [5.934, 4.643, 6.09], [2.359, 10.478, 6.027], [3.961, 5.355, 7.861], [3.424, 9.337, 5.605], [2.252, 0.192, 7.659], [2.692, 1.472, 5.432], [4.458, 0.77, 8.867], [8.807, 7.499, 6.751], [10.143, 7.243, 7.615], [4.354, 6.725, 5.678], [10.354, 7.525, 10.311], [0.168, 1.928, 14.094], [9.391, 3.98, 12.922], [9.003, 0.622, 8.335], [7.481, 0.161, 7.905], [3.705, 6.942, 12.689], [4.08, 5.006, 23.16], [5.23, 3.254, 23.584], [8.42, 8.542, 19.527], [5.594, 3.223, 18.375], [0.455, 6.852, 18.314], [0.385, 10.202, 18.027], [10.479, 3.264, 23.588], [4.49, 1.479, 17.667], [4.194, 6.561, 19.344], [1.704, 8.491, 18.004], [2.787, 3.262, 23.535], [9.193, 5.724, 17.644], [5.55, 5.006, 21.771], [6.922, 3.244, 19.932], [1.753, 6.773, 19.96], [5.549, 8.507, 21.768], [10.476, 10.263, 23.583], [5.687, 10.241, 18.254], [8.034, 10.262, 23.534], [8.076, 8.511, 21.576], [5.55, 1.509, 21.766], [6.893, 1.615, 17.864], [2.785, 10.259, 23.531], [1.781, 1.233, 17.8], [3.951, 4.467, 17.534], [2.829, 1.514, 21.576], [2.048, 3.172, 16.004], [2.827, 8.513, 21.571], [7.845, 6.249, 12.756], [5.227, 10.258, 23.581], [5.224, 6.756, 23.583], [6.428, 7.196, 16.043], [5.799, 6.945, 18.104], [1.415, 10.264, 22.058], [3.004, 1.43, 19.418], [8.078, 5.01, 21.579], [10.475, 6.76, 23.584], [4.499, 8.563, 17.897], [8.033, 6.764, 23.534], [7.011, 8.598, 18.114], [6.668, 3.258, 22.059], [8.361, 1.558, 19.331], [1.418, 3.264, 22.06], [1.689, 10.254, 19.893], [9.358, 3.395, 19.299], [8.079, 1.513, 21.578], [6.943, 10.366, 19.897], [8.037, 3.262, 23.535], [2.917, 4.936, 19.427], [4.077, 8.507, 23.157], [9.328, 8.511, 23.162], [8.237, 5.09, 19.412], [6.664, 6.758, 22.059], [9.331, 5.01, 23.163], [2.783, 6.763, 23.527], [4.083, 1.508, 23.159], [8.553, 5.301, 15.008], [9.015, 6.916, 16.034], [6.666, 10.259, 22.058], [0.299, 8.513, 21.772], [4.194, 3.214, 19.753], [6.927, 6.799, 19.877], [9.49, 10.288, 19.607], [1.461, 5.128, 18.027], [9.331, 1.513, 23.163], [3.103, 8.487, 19.437], [0.301, 1.517, 21.772], [2.828, 5.008, 21.574], [1.413, 6.762, 22.055], [9.526, 6.783, 19.84], [4.228, 10.284, 19.684], [0.299, 5.012, 21.77], [4.544, 4.763, 13.405], [1.985, 1.004, 15.1], [4.04, 10.234, 12.945], [6.69, 4.11, 13.321], [1.681, 3.15, 19.811], [6.037, 9.964, 15.992], [9.619, 8.425, 17.795], [0.522, 3.122, 17.818], [2.895, 9.47, 14.373], [4.609, 3.384, 15.284], [9.089, 0.492, 14.91], [6.602, 4.992, 18.038], [0.335, 7.537, 12.974], [4.098, 3.258, 11.918], [6.335, 8.45, 13.656], [9.588, 1.35, 17.627], [5.762, 1.548, 15.617], [6.694, 1.973, 12.548], [1.978, 7.452, 14.403], [7.462, 1.86, 14.799]]}, "structure_after_r2SCAN": {"cell_angstrom": [10.5, 10.5, 29.0], "elements": "O O O O O Si Si Si Si O Si Si O O O O O O O O Si Si O O Si Si O O O O Si O O Si Si O O Si O O Si Si Si Si O Si O O O O O O Si Si O O O Si O O O O O Si O O O O O Si O O Hf O Hf Hf Hf Hf O O O O O O O O O O O Hf O O O O O O O O O O O O O O Hf Hf Hf O O O O O Hf Hf Hf O O O O O Hf Hf Hf Hf Hf Hf O Hf O Hf Hf O O O O O Hf Hf O O Hf O O O Y Y Sc O O O O Y O O Y O O O O O Sc Y Y O", "tags": "01101001111001001110010101100011110000111111101110000111000000000011100122111121112121122122212112121221121221212121121212212222112211112122211211111111111111111111", "positions_angstrom": [[1.5, 6.109, 8.746], [2.491, 1.817, 10.097], [0.202, 9.888, 11.542], [9.453, 1.032, 5.42], [8.483, 8.62, 11.609], [4.208, 8.184, 6.425], [9.647, 2.476, 6.214], [6.818, 8.786, 15.016], [10.13, 8.36, 11.68], [4.024, 9.208, 10.908], [8.406, 4.185, 9.428], [3.072, 6.487, 8.613], [7.533, 4.379, 8.116], [8.455, 8.917, 14.945], [8.498, 3.562, 5.801], [2.8, 2.696, 7.739], [1.673, 3.581, 12.175], [0.61, 10.32, 15.584], [5.992, 7.371, 11.224], [9.347, 2.106, 7.778], [7.524, 4.675, 6.53], [0.195, 3.028, 12.637], [7.769, 8.031, 7.858], [3.298, 5.658, 14.818], [6.704, 9.218, 7.888], [10.508, 6.577, 9.048], [8.601, 0.705, 12.566], [3.265, 4.152, 5.654], [8.193, 6.123, 6.145], [9.105, 8.671, 5.618], [2.818, 2.503, 11.599], [5.248, 1.252, 13.678], [9.032, 0.513, 9.9], [8.243, 4.998, 13.293], [9.963, 10.041, 5.931], [0.976, 9.902, 5.412], [5.645, 8.907, 6.703], [2.952, 1.328, 8.603], [5.691, 0.561, 11.215], [2.781, 1.24, 12.625], [7.23, 7.8, 12.209], [4.368, 7.594, 11.203], [9.681, 0.634, 11.381], [3.513, 4.33, 15.748], [9.611, 5.223, 9.401], [2.338, 2.895, 6.182], [10.428, 2.056, 11.355], [3.723, 6.672, 10.061], [7.864, 3.269, 10.519], [3.351, 7.867, 7.778], [0.69, 3.065, 6.05], [9.98, 10.101, 7.553], [4.397, 5.188, 6.293], [5.041, 10.265, 10.024], [5.92, 9.152, 9.275], [0.625, 7.024, 15.715], [5.934, 4.643, 6.09], [2.359, 10.478, 6.027], [3.961, 5.355, 7.861], [3.424, 9.337, 5.605], [2.252, 0.192, 7.659], [2.692, 1.472, 5.432], [4.458, 0.77, 8.867], [8.807, 7.499, 6.751], [10.143, 7.243, 7.615], [4.354, 6.725, 5.678], [10.432, 7.576, 10.269], [0.257, 2.139, 14.0], [9.511, 4.152, 12.672], [9.003, 0.622, 8.335], [7.481, 0.161, 7.905], [3.786, 7.088, 12.603], [4.284, 5.133, 22.774], [5.434, 3.382, 23.199], [8.592, 8.66, 19.151], [5.768, 3.377, 18.054], [0.628, 6.957, 17.962], [0.574, 10.287, 17.676], [10.684, 3.391, 23.203], [4.629, 1.639, 17.322], [4.372, 6.702, 18.997], [1.88, 8.598, 17.628], [2.992, 3.389, 23.15], [9.34, 5.869, 17.298], [5.754, 5.133, 21.385], [7.121, 3.368, 19.557], [1.943, 6.901, 19.581], [5.753, 8.634, 21.382], [10.68, 10.39, 23.198], [5.854, 10.361, 17.902], [8.238, 10.389, 23.148], [8.28, 8.638, 21.191], [5.755, 1.636, 21.38], [7.04, 1.749, 17.501], [2.989, 10.386, 23.145], [1.928, 1.344, 17.396], [4.136, 4.645, 17.24], [3.033, 1.641, 21.19], [2.259, 3.321, 15.7], [3.031, 8.64, 21.186], [7.999, 6.431, 12.546], [5.431, 10.385, 23.195], [5.428, 6.883, 23.198], [6.516, 7.338, 15.694], [5.959, 7.058, 17.752], [1.619, 10.391, 21.672], [3.179, 1.566, 19.032], [8.282, 5.137, 21.193], [10.68, 6.887, 23.199], [4.668, 8.694, 17.53], [8.237, 6.892, 23.148], [7.178, 8.719, 17.739], [6.872, 3.385, 21.673], [8.529, 1.674, 18.946], [1.622, 3.392, 21.674], [1.877, 10.38, 19.498], [9.53, 3.497, 18.885], [8.284, 1.64, 21.192], [7.137, 10.495, 19.511], [8.241, 3.389, 23.15], [3.088, 5.072, 19.071], [4.281, 8.634, 22.771], [9.532, 8.638, 22.776], [8.42, 5.214, 19.038], [6.868, 6.885, 21.674], [9.535, 5.137, 22.777], [2.987, 6.89, 23.141], [4.287, 1.635, 22.774], [8.651, 5.415, 14.77], [9.2, 7.07, 15.69], [6.87, 10.386, 21.673], [0.503, 8.64, 21.386], [4.377, 3.344, 19.42], [7.122, 6.931, 19.495], [9.67, 10.427, 19.22], [1.621, 5.233, 17.673], [9.535, 1.64, 22.777], [3.284, 8.614, 19.062], [0.505, 1.644, 21.386], [3.032, 5.135, 21.188], [1.617, 6.889, 21.67], [9.713, 6.905, 19.49], [4.404, 10.421, 19.316], [0.503, 5.139, 21.384], [4.673, 4.918, 13.148], [2.144, 1.124, 14.911], [4.253, 10.341, 12.866], [6.804, 4.29, 13.017], [1.865, 3.263, 19.405], [6.219, 10.144, 15.694], [9.787, 8.538, 17.434], [0.68, 3.254, 17.428], [3.119, 9.604, 14.271], [4.809, 3.605, 15.013], [9.194, 0.712, 14.88], [6.77, 5.121, 17.683], [0.336, 7.671, 12.926], [4.19, 3.361, 11.716], [6.411, 8.65, 13.386], [9.711, 1.432, 17.174], [5.908, 1.77, 15.398], [6.863, 2.101, 12.391], [2.13, 7.633, 14.248], [7.591, 2.134, 14.575]]}, "run_times": ["melt and quench of 2 cells with the learned potential PET-MAD, 64 runs (164 atoms): 2,374 to 6,176 s each on 4 vCPUs (AMD EPYC, Intel Xeon).", "r²SCAN relaxation, 128 runs (164 atoms): 116 to 1,543 s each on 16 vCPUs (AMD EPYC, Intel Xeon).", "HSE06 single point, 4 runs (164 atoms): 417 to 856 s each on 16 vCPUs (AMD EPYC, Intel Xeon)."]}